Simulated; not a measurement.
{"formula": "C7H9ClN4O2", "space_group": "P-1", "property": "refractive index and optical absorption", "method": {"name": "r²SCAN+rVV10 by independent particles, moved to HSE06's gap, without excitons, local fields, phonons or spin–orbit coupling", "program": "dft", "known_error": "In our tests on three crystals of molecules or rare-gas atoms the refractive index was 6 to 9% too high, partly because their relaxed cells are denser than the measured ones."}, "notes": ["Local fields, which are strong in a molecule or a molecular ion, would lower the index most along its bonds, and can halve the birefringence, though they hardly changed a carbonate's.", "The onsets rest on HSE06's gap, which is too narrow in such crystals, and leave out excitons, which lower a real edge and so take back much of that error, or reverse it. In our two tests, that gap lay 0.3 and 0.4 eV above the measured edge of absorption.", "Coordinates of k are in the reciprocal axes of the conventional cell.", "The remaining notes are on the crystal's structure and ground state.", "In a crystal of molecules, the gap in r²SCAN+rVV10 was typically 35 to 45% narrower than by G₀W₀ in our tests."], "structure": {"cell": {"a": 5.806, "b": 7.671, "c": 10.325, "alpha": 97.06, "beta": 107.61, "gamma": 97.24}, "sites": [["C", "2i", 0.0331, 0.2315, 0.1894], ["C", "2i", 0.2103, 0.6459, 0.4571], ["C", "2i", 0.3168, 0.7356, 0.373], ["C", "2i", 0.4033, 0.3734, 0.143], ["C", "2i", 0.4272, 0.2934, 0.3685], ["C", "2i", 0.4329, 0.1903, 0.5675], ["C", "2i", 0.4245, 0.2169, 0.044], ["H", "2i", 0.0445, 0.7302, 0.9105], ["H", "2i", 0.06, 0.7191, 0.7401], ["H", "2i", 0.0088, 0.0864, 0.1771], ["H", "2i", 0.0172, 0.586, 0.4154], ["H", "2i", 0.2434, 0.1398, 0.9858], ["H", "2i", 0.2831, 0.4563, 0.086], ["H", "2i", 0.4184, 0.5452, 0.8006], ["H", "2i", 0.4644, 0.8712, 0.8999], ["H", "2i", 0.4923, 0.7359, 0.0296], ["O", "2i", 0.0209, 0.375, 0.8141], ["O", "2i", 0.2288, 0.8528, 0.1727], ["N", "2i", 0.1672, 0.7387, 0.2358], ["N", "2i", 0.2928, 0.309, 0.242], ["N", "2i", 0.3083, 0.2051, 0.4424], ["N", "2i", 0.3309, 0.6315, 0.5839], ["Cl", "2i", 0.2667, 0.0804, 0.6553]], "relaxed_in": "r²SCAN+rVV10", "starting_structure": "a measured one from the Crystallography Open Database"}, "values": {"refractive_index_at_long_wavelengths": 1.85, "electronic_permittivity": 3.51, "refractive_index_at_589_nm": 1.96, "refractive_index_at_589_nm_by_polarisation": {"at 36° from b": 1.54, "at 39° from a": 1.92, "at 32° from c": 2.42}, "birefringence_at_long_wavelengths": 0.639, "birefringence_at_589_nm": 0.88, "abbe_number": 7.9, "onset_of_direct_absorption_at_1_per_μm_eV": 3.1, "onset_above_band_gap_eV": 0.01, "onset_of_direct_absorption_at_10_per_μm_eV": 3.17, "direct_absorption_at_589_nm_per_μm": 0, "efficiency_of_an_ideal_solar_cell_0.5_μm_thick_by_direct_absorption_percent": 3.4}, "ground_state": {"method": "r²SCAN+rVV10", "program": "dft", "energy_above_hull_meV_per_atom": 391, "magnetic_order": "none"}, "notes_on_the_results": {"notes": ["Every transition is moved up by 0.79 eV, which makes the least direct gap 3.10 eV, as in HSE06. That is also its band gap, to within 0.02 eV.", "The transition across r²SCAN+rVV10's least direct gap, at a point near k = (0.03, −0.35, 0.55), is weak: its Kane energy 2|p|²/m is 0.13 eV, as a mean over polarisations. The first transition at that point whose mean Kane energy is 1 eV or more lies 3.00 eV higher. But absorption is strong just above that gap, so the transition across the least direct gap doesn't describe the edge.", "Some polarisation reaches 1 per μm at 3.10 eV, and at 4.62 eV all of them do, a spread of 1.52 eV. The first polarisation lies at 38° from c and the last at 38° from c, 15° apart.", "Up to 10 eV, the mean ε₂, smoothed by 0.1 eV, has 5 peaks, of which the lowest in energy and the most prominent are 6.2 at 3.4 eV, 2.7 at 6.0 eV, 1.4 at 7.0 eV and 1.3 at 7.9 eV.", "The mean indices, the absorption, its onsets and the efficiency are from n and k averaged over the three principal polarisations, whose permittivities are the eigenvalues of the complex tensor. The electronic permittivity is the mean of those eigenvalues in the static limit, and so needn't be the mean index squared.", "Sunlight (AM1.5G) offers 1.4 mA/cm² above the band gap of 3.09 eV, of which a film 500 nm thick on a mirror, with no reflection at its front, absorbs 1.3. With only the radiative loss of a perfect absorber with that gap, a film's efficiency would be 3.4%.", "The remaining notes are on the crystal's structure and ground state.", "Its volume ends 6% smaller than in the measured structure from which it began. The calculation leaves out thermal and zero-point expansion."]}, "run_times": {"this_property": ["HSE06 single point with band energies (46 atoms, 24 k-points, bands at 7 k-points): 38 s on 32 vCPUs (Intel Xeon).", "r²SCAN+rVV10 single point with independent-particle optics (46 atoms, 45 k-points, 183 bands, k·p interpolation between the k-points): 54 s on 16 vCPUs (Intel Xeon).", "r²SCAN+rVV10 single point with independent-particle optics (46 atoms, 45 k-points, 1 k-point for the optics, 59 empty bands): 39 s on 16 vCPUs (Intel Xeon).", "Together these used 45 vCPU-minutes."]}}